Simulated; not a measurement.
{"formula": "Cs2LiTlBr5", "space_group": "Cmc2_1", "property": "plasma frequency and Fermi velocity", "method": {"name": "r²SCAN+rVV10", "program": "The DFT code and BoltzTraP2 26.3.1", "known_error": "In our tests on 28 metals, its plasma frequencies missed the measured ones by 13% in the median and were mostly too high, most of all in the magnets Fe and FeSn, at 1.7 and 2.6 times the measured."}, "notes": ["BoltzTraP2 interpolated the bands from 420 irreducible k-points. The sums over the Fermi surface are at 300 K, without spin–orbit coupling. The plasma frequency is Drude's, unscreened. All electrons are taken to have one mean free path λ, which isn't calculated. Correlations that make electrons heavier are left out."], "caution": "Some of these results are doubtful; see the notes after them.", "structure": {"cell": {"a": 5.221, "b": 19.415, "c": 12.843}, "sites": [["Cs", "4a", 0, 0.1152, 0], ["Cs", "4a", 0, 0.1215, 0.3667], ["Li", "4a", 0, 0.2331, 0.6203], ["Tl", "4a", 0, 0.4196, 0.2224], ["Br", "4a", 0, 0.0536, 0.6642], ["Br", "4a", 0, 0.3019, 0.0529], ["Br", "4a", 0, 0.3032, 0.349], ["Br", "4a", 0, 0.3502, 0.6815], ["Br", "4a", 0, 0.4997, 0.4125]], "relaxed_in": "r²SCAN+rVV10", "starting_structure": "a calculated one from the Alexandria database"}, "values": {"plasma_frequency_eV": 1.62, "rms_fermi_velocity_1e5_m_per_s": 6.38, "resistivity_times_mean_free_path_1e-16_ohm_m2": 120, "lowest_plasma_frequency_eV": 0.13, "highest_plasma_frequency_eV": 2.79, "resistivity_times_mean_free_path_along_best_axis_1e-16_ohm_m2": 40.6, "resistivity_times_mean_free_path_along_worst_axis_1e-16_ohm_m2": null}, "ground_state": {"method": "r²SCAN+rVV10", "program": "dft", "energy_above_hull_meV_per_atom": 97, "magnetic_order": "none"}, "notes_on_the_results": {"notes": ["The plasma frequency is 2.79 eV along a, 0.32 along c and 0.13 along b, with a root mean square of 1.62. On their own k-mesh, these sums have 0.090 states per eV and atom at the Fermi level.", "The resistivity times λ is 40.6 × 10⁻¹⁶ Ω m² along a, 2900 along c and 16000 along b, with a harmonic mean of 120. A product of over 999 isn't given as a value, since it is only rough, and the k-mesh's noise can make it far too low.", "A plasma frequency under 0.2 eV may be mostly the k-mesh's noise.", "Its free electrons move almost only along one direction. Such a metal often opens a gap by a Peierls distortion, which needs a larger cell or less symmetry than the relaxation allows.", "The remaining notes are on the crystal's structure and ground state.", "Started from a learned potential's guess instead, DFT relaxes the crystal into another form, with space group Cmc2_1 and 35.65 Å³ per atom, which is 4 meV per atom lower."]}, "run_times": {"this_property": ["r²SCAN+rVV10 single point with band energies, 7 runs (18 atoms, 80 k-points): from 32 s (bands at 28 k-points) to 2.9 min (bands at 320 k-points) on 16 vCPUs (Intel Xeon), summing to 12 min.", "BoltzTraP2, band interpolation and Boltzmann transport, 4 runs (18 atoms, 2 bands): from 2 s (71 irreducible k-points) to 3 s (420 irreducible k-points) on 4 vCPUs (AMD EPYC), summing to 10 s.", "Together these used 3.1 vCPU-hours."]}}